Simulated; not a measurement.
{"formula": "Cs3Al2F9", "space_group": "P6_3/mmc", "property": "spin–orbit splittings at the band edges", "method": {"name": "r²SCAN with spin–orbit coupling", "program": "dft", "known_error": "In our tests on 11 semiconductors with no atom heavier than tellurium, r²SCAN's split-off energies were typically 5% under the measured ones (in Carrier and Wei, arXiv:cond-mat/0403409), while its gaps are usually too narrow, and its spin splittings have had only one test against measurement (Sakano et al., arXiv:1205.3005)."}, "notes": ["The bands, and so the gap, were made self-consistent with spin–orbit coupling, with no atom moved.", "The crystal has an inversion, which with time reversal keeps every level twofold, so no band's spins are split.", "The remaining notes are on the crystal's structure and ground state.", "The gap of a halide in r²SCAN is typically 25 to 35% too narrow, by our tests."], "structure": {"cell": {"a": 6.252, "c": 14.503}, "sites": [["Cs", "2c", "1/3", "2/3", 0.25], ["Cs", "4f", "1/3", "2/3", 0.5645], ["Al", "4e", 0, 0, 0.1562], ["F", "6h", 0.874, 0.748, 0.25], ["F", "12k", 0.1415, 0.283, 0.0992]], "relaxed_in": "r²SCAN", "starting_structure": "a measured one from the Crystallography Open Database"}, "values": {"r²SCAN_gap_without_the_coupling_eV": 8.02, "r²SCAN_gap_with_the_coupling_eV": 8.0, "valence_top_at": "H", "conduction_bottom_at": "Γ", "valence_spin_splitting_meV": 0, "valence_spin_splitting_coefficient_α_eV_Å": 0, "conduction_spin_splitting_meV": 0, "conduction_spin_splitting_coefficient_α_eV_Å": 0}, "ground_state": {"method": "r²SCAN", "program": "dft", "energy_above_hull_meV_per_atom": 0, "magnetic_order": "none"}, "notes_on_the_results": {"notes": ["Without the coupling, neither edge is a threefold level that lies clear of the other bands, so no split-off energy is given."]}, "run_times": {"this_property": ["r²SCAN+SOC single point with band energies (28 atoms, 32 k-points, with a search for the band edges over many further k-points): 21 s on 16 vCPUs (AMD EPYC)."]}}